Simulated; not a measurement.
{"formula": "CaO2", "space_group": "I4/mmm", "property": "thermal expansion", "method": {"name": "harmonic phonons by finite displacements in r²SCAN", "program": "Our DFT code for the forces and phonopy 4.13 for the interpolation, with our own scripts for the force constants and sums", "known_error": "In our tests of r²SCAN, 11 of 136 crystals with a measured structure had an imaginary mode, and in 7 crystals whose lowest mode was at 20i to 73i cm⁻¹, VASP's lay within 9 cm⁻¹ of it."}, "notes": ["Wavevectors q are in the reciprocal axes of the conventional cell.", "The remaining notes are on the crystal's structure and ground state.", "A real form can lie above another if it is made at high pressure or temperature. DFT can also misrank two forms, as r²SCAN puts rutile above anatase, and hcp Co above bcc.", "The gap in r²SCAN is typically 20 to 30% too narrow, by our tests."], "values": {"mean_linear_expansion_at_300_K_1e-6_per_K": null}, "structure": {"cell": {"a": 3.268, "c": 6.735}, "sites": [["Ca", "2a", 0, 0, 0], ["O", "4e", 0, 0, 0.389]], "relaxed_in": "r²SCAN", "starting_structure": "a calculated one from the Materials Project"}, "ground_state": {"method": "r²SCAN", "program": "our DFT code", "energy_above_hull_meV_per_atom": 80, "magnetic_order": "none"}, "notes_on_the_results": {"notes": ["No expansion was calculated, since the quasi-harmonic approximation needs every phonon to be real.", "There are imaginary modes at 13 of the 21 wavevectors that were calculated. The lowest calculated mode is 134i cm⁻¹ at q = (1/2, 0, 1/2). It has 99% of its kinetic energy on O, and moves the atoms mostly perpendicular to c. O moves furthest. So the crystal would distort at 0 K, unless zero-point motion prevents it. Heat can make such a structure stable, which harmonic phonons can't show.", "The remaining notes are on the crystal's structure and ground state.", "The crystal lies 80 meV per atom above another structure of this formula, one from OQMD in space group C2/c."]}, "run_times": {"this_property": ["Our DFT code, r²SCAN single point, 26 runs: from 6 s (3 atoms, 512 k-points) to 20 s (12 atoms, 128 k-points) on 4 vCPUs (AMD EPYC), summing to 6.4 min.", "Our DFT code, r²SCAN single point, 35 runs (24 atoms, 64 k-points): 9 to 28 s each on 16 vCPUs, summing to 7.3 min.", "Our DFT code, r²SCAN DFPT permittivity and Born charges with their ground state (3 atoms, 245 k-points, further k-points of its own for the field's response): 8 s on 4 vCPUs (AMD EPYC).", "phonopy, phonon spectrum and thermal properties from given force constants (3 atoms): 3 s on 4 vCPUs (AMD EPYC).", "phonopy, phonon density of states from given force constants (3 atoms): 3 s on 4 vCPUs (AMD EPYC).", "Together these used 2.4 vCPU-hours."]}}